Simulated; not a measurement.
{"formula": "GeAsSe", "space_group": "Pnna", "property": "core-level binding energy in X-ray photoemission", "of": {"line": "Se 3d5/2"}, "method": {"name": "HSE06 without the valence electrons' spin–orbit coupling, with a core electron taken out of one atom in a supercell of 48 atoms, and the valence electrons relaxed (ΔSCF)", "program": "dft", "known_error": "In our tests without moments, this calculation in HSE06 put 15 measured lines of elements past Ti too low by 0.4 to 2.8 eV, so only differences between one element's crystals should be set against measurements."}, "notes": ["The hole leaves the supercell charged. The DFT code adds 0.21 eV for its periodic images, with the electrons' permittivity of 7.2 to 9.5 that it gives in r²SCAN.", "Counted from the valence band's top, an energy tells as much of that top as of the atom's charge, and a spectrum that is counted from the Fermi level would lie higher.", "The energies are the calculation's own, with no measured line to set their scale. In the supercell, the DFT code's search for a lower state of the electrons was off. Satellites, vibrations and surfaces are left out.", "The remaining notes are on the crystal's structure and ground state.", "The gap in r²SCAN+rVV10 is typically 20 to 30% too narrow, by our tests."], "values": {"binding_energy_from_the_valence_band_top_eV": 52.58, "counted_from": "the valence band's top"}, "structure": {"cell": {"a": 5.085, "b": 10.188, "c": 11.907}, "sites": [["Ge", "4c", 0.25, 0, 0.2343], ["Ge", "4d", 0.7052, 0.25, 0.25], ["As", "8e", 0.0785, 0.5855, 0.8688], ["Se", "8e", 0.0716, 0.6566, 0.39]], "relaxed_in": "r²SCAN+rVV10", "starting_structure": "a measured one from the Crystallography Open Database"}, "ground_state": {"method": "r²SCAN+rVV10", "program": "dft", "energy_above_hull_meV_per_atom": 0, "magnetic_order": "none"}, "notes_on_the_results": {"notes": ["The same calculation in plain r²SCAN gives 53.83 eV. Part of that difference is the core's own, and alike in all of the element's crystals."]}, "run_times": {"this_property": ["HSE06 single point (24 atoms, 16 k-points): 48 s on 16 vCPUs (AMD EPYC).", "r²SCAN DFPT permittivity and Born charges with their ground state (24 atoms, 36 k-points, further k-points of its own for the field's response): 82 s on 16 vCPUs (AMD EPYC).", "pydefect, image-charge correction: 2 s on 4 vCPUs (AMD EPYC).", "HSE06 ΔSCF core-level binding energy from a ground state and a spin-polarised core-hole run (48 atoms, 8 k-points): 29 min on 32 vCPUs (AMD EPYC).", "r²SCAN+rVV10 single point (24 atoms, 16 k-points): 18 s on 4 vCPUs (AMD EPYC).", "r²SCAN single point (24 atoms, 16 k-points): 18 s on 4 vCPUs (AMD EPYC).", "r²SCAN ΔSCF core-level binding energy from a ground state and a spin-polarised core-hole run (48 atoms, 8 k-points): 2.3 min on 16 vCPUs (AMD EPYC).", "Together these used 17 vCPU-hours."]}}